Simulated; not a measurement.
{"formula": "K2LiMgCl5", "space_group": "Cmc2_1", "property": "effective masses", "method": {"name": "r²SCAN+rVV10 without spin–orbit coupling or phonons, as the bare bands' conductivity masses, averaged over each edge's carriers at 300 K", "program": "The DFT code and BoltzTraP2 26.3.1", "known_error": "We have no test on bands as narrow as its holes', whose masses depend strongly on the functional, and whose real carriers often hop as small polarons, while in our tests the electrons' masses of 12 semiconductors were 8% off HSE06's."}, "notes": ["A carrier's mass is the harmonic mean over directions.", "The distance to the next band is the least at one k-point, among the states within 0.1 eV of the edge.", "Values are capped at 50 mₑ. A heavier mass is only rough, and the interpolation's noise can make it far too light.", "The remaining notes are on the crystal's structure and ground state.", "The gap of a halide in r²SCAN+rVV10 is typically 25 to 35% too narrow, by our tests."], "values": {"electron_mass_mₑ": 0.44, "electron_masses_by_direction_mₑ": {"along a": 0.39, "along b": 0.46, "along c": 0.49}, "electron_density_of_states_mass_mₑ": 0.44, "effective_density_of_conduction_states_at_300_K_per_cm3": 7.2e+18, "conduction_bottom_at": "Γ", "distance_to_the_next_conduction_band_eV": 0.73, "hole_mass_mₑ": 3.3, "hole_masses_by_direction_mₑ": {"along a": 1.1, "along c": 37, "along b": "over 50"}, "hole_density_of_states_mass_mₑ": 6.9, "effective_density_of_valence_states_at_300_K_per_cm3": 4.6e+20, "valence_top_at": "Γ", "distance_to_the_next_valence_band_eV": 0.0}, "structure": {"cell": {"a": 3.904, "b": 17.589, "c": 12.666}, "sites": [["K", "4a", 0, 0.1056, 0], ["K", "4a", 0, 0.1309, 0.3714], ["Li", "4a", 0, 0.4406, 0.2355], ["Mg", "4a", 0, 0.2097, 0.6591], ["Cl", "4a", 0, 0.0684, 0.6354], ["Cl", "4a", 0, 0.2825, 0.0272], ["Cl", "4a", 0, 0.307, 0.2935], ["Cl", "4a", 0, 0.3466, 0.6801], ["Cl", "4a", 0, 0.5005, 0.3927]], "relaxed_in": "r²SCAN+rVV10", "starting_structure": "a calculated one from the Alexandria database"}, "ground_state": {"method": "r²SCAN+rVV10", "program": "dft", "energy_above_hull_meV_per_atom": 20, "magnetic_order": "none"}, "notes_on_the_results": {"notes": ["Holes, whose edge lies at Γ: 1.12 mₑ along a, 36.7 along c and 1100 along b, with a harmonic mean of 3.27. Their density-of-states mass, with all bands and valleys, is 6.93 mₑ. At the edge's own wavevector, the next band lies 0.04 eV lower. Among the states within 0.1 eV of the edge, that vertical distance falls to zero."]}, "run_times": {"this_property": ["r²SCAN+rVV10 single point with band energies, 5 runs (18 atoms, 24 k-points): from 9 s (bands at 34 k-points) to 63 s (bands at 320 k-points) on 16 vCPUs, summing to 2.6 min.", "r²SCAN+rVV10 single point with band energies (18 atoms, 24 k-points, bands at 9 k-points): 18 s on 4 vCPUs (AMD EPYC).", "BoltzTraP2, band interpolation and Boltzmann transport (18 atoms, 11 bands, 201 irreducible k-points): 11 s on 4 vCPUs (AMD EPYC).", "Together these used 44 vCPU-minutes."]}}